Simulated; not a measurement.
{"formula": "Cs2Ca(CO3)2", "space_group": "R-3m", "property": "band gap", "method": {"name": "HSE06, without phonons or spin–orbit coupling, but for the values that name the coupling", "program": "dft"}, "structure": {"cell": {"a": 5.618, "c": 19.908}, "sites": [["Cs", "6c", 0, 0, 0.214], ["Ca", "3a", 0, 0, 0], ["C", "6c", 0, 0, 0.3987], ["O", "18h", 0.1327, 0.8673, 0.6007]], "relaxed_in": "r²SCAN", "starting_structure": "a calculated one, made by putting other elements into a structure from the Materials Project or the Crystallography Open Database and relaxing it with the learned potential PET-OMat"}, "values": {"band_gap_eV": 6.24, "gap_type": "direct", "valence_top_at": "Γ", "conduction_bottom_at": "Γ", "least_direct_gap_eV": 6.24, "band_gap_with_spin_orbit_eV": 6.24}, "ground_state": {"method": "r²SCAN", "program": "dft", "energy_above_hull_meV_per_atom": 0, "band_gap_eV": 5.0, "magnetic_order": "none"}, "notes_on_the_results": {"notes": ["Spin–orbit coupling doesn't change the gap in r²SCAN on this structure, and so is taken not to change HSE06's."], "on_the_method": {"known_error": "In our tests on 19 crystals other than halides to which it gave over 6 eV, HSE06 missed the measured gap, mostly an edge of absorption, by 0.65 eV on average, and was usually too narrow."}}, "run_times": {"this_property": ["HSE06 single point with band energies (11 atoms, 36 k-points, bands at 3 k-points): 12 s on 16 vCPUs (Intel Xeon).", "r²SCAN+SOC single point with band energies (11 atoms, 4×4×4 k-mesh, with a search for the band edges over many further k-points): 4 s on 16 vCPUs (AMD EPYC).", "Together these used 4.3 vCPU-minutes.", "Of these, the runs added for a study of the band edges with spin–orbit coupling (methods run: r²SCAN+SOC) used 64 vCPU-seconds.", "A calculation may also rest on runs that weren't added for it."]}}